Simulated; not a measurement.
{"formula": "SnGeSe2", "space_group": "P2_1/m", "property": "orbital make-up of the electronic states", "method": {"name": "r²SCAN+rVV10, with Löwdin's projections of the states", "program": "our DFT code", "known_error": "In our tests on 61 crystals, our DFT code and VASP agreed within 0.05 eV on a centre and 1 point on a share nine times in ten, but another choice of orbitals often changes a share by 10 to 60% of itself, and typically moves a centre by 0.1 eV, or by 0.3 for an early metal's d and 0.7 for a metal's p."}, "notes": ["Our DFT code projects the states on free atoms' orbitals, made orthogonal by Löwdin's method, and our own script averages over energy, so counts and shares are approximate.", "A shell's centre is the mean energy of the middle 80% of its filled states, over all its element's atoms, and its marks are the means around their 10% and 90% points. Its count includes its share of the bonds, so a formally empty shell has one too.", "Energies are from the valence-band top, and states are counted down to −17 eV. A shell may have gaps between its marks, so its centre is a mean and needn't be a level. Weight in a distant band can pull a mark far out, and the centre too.", "The shares of the highest filled and the lowest empty state are means over any states that are degenerate with them. Those within 0.3 eV can differ, since a flatter band nearby can outweigh that state.", "The rest of the states lies in shells that aren't named, such as most elements' outer s, or in no orbital, as between the atoms.", "These states are calculated without spin–orbit coupling, which would split Se 4p and Sn 5p."], "caution": "The crystal's structure or ground state is in some doubt; see the notes after the results.", "values": {"filled_shells": {"Sn 5s": {"electrons_per_atom": 1.8, "centre_eV": -5.98, "lower_mark_eV": -9.6, "upper_mark_eV": -1.0}, "Sn 5p": {"electrons_per_atom": 1.9, "centre_eV": null, "lower_mark_eV": null, "upper_mark_eV": -1.2}, "Ge 4s": {"electrons_per_atom": 1.8, "centre_eV": -7.0, "lower_mark_eV": -10.8, "upper_mark_eV": -1.3}, "Ge 4p": {"electrons_per_atom": 2.0, "centre_eV": null, "lower_mark_eV": null, "upper_mark_eV": -1.2}, "Se 4p": {"electrons_per_atom": 4.4, "centre_eV": -3.08, "lower_mark_eV": -6.8, "upper_mark_eV": -1.0}}, "shares_within_0.3_eV_of_the_valence_band_top_percent": {"Se 4p": 56, "Sn 5s": 25, "Sn 5p": 7, "Ge 4p": 5, "Ge 4s": 4, "the rest": 3}, "shares_within_0.3_eV_of_the_conduction_band_bottom_percent": {"Sn 5p": 44, "Ge 4p": 18, "Se 4p": 17, "Sn 5s": 5, "Ge 4s": 2, "the rest": 14}, "shares_of_the_highest_filled_state_percent": {"Se 4p": 58, "Sn 5s": 28, "Ge 4p": 6, "Ge 4s": 3, "Sn 5p": 3, "the rest": 2}, "shares_of_the_lowest_empty_state_percent": {"Sn 5p": 48, "Se 4p": 16, "Ge 4p": 14, "Sn 5s": 3, "Ge 4s": 1, "the rest": 17}}, "structure": {"cell": {"a": 4.562, "b": 3.962, "c": 11.282, "beta": 90.44}, "sites": [["Sn", "2e", 0.1061, 0.25, 0.1223], ["Ge", "2e", 0.3724, 0.25, 0.6207], ["Se", "2e", -0.0072, 0.25, 0.3603], ["Se", "2e", 0.4847, 0.25, 0.8444]], "relaxed_in": "r²SCAN+rVV10", "starting_structure": "a calculated one from the Open Quantum Materials Database"}, "ground_state": {"method": "r²SCAN+rVV10", "program": "our DFT code", "energy_above_hull_meV_per_atom": 29, "magnetic_order": "none"}, "notes_on_the_results": {"notes": ["Part of Sn 5p lies far down, among the s bands, which pull its lower mark down to −12.3 eV, and can pull its centre too, which comes out at −4.08 eV, so neither is given as a value.", "Part of Ge 4p lies far down, among the s bands, which pull its lower mark down to −11.9 eV, and can pull its centre too, which comes out at −3.84 eV, so neither is given as a value.", "The remaining notes are on the crystal's structure and ground state.", "Another structure of this formula, one from the Materials Project in space group Pmc2_1, lies 8 meV per atom below the crystal.", "At its size, the gap in r²SCAN+rVV10 is typically 20 to 40% too narrow, by our tests, and can be under half the real one."]}, "run_times": {"this_property": ["Our DFT code, r²SCAN+rVV10 single point with density of states (8 atoms, 168 k-points, 840-point k-mesh for the density of states): 28 s on 16 vCPUs (AMD EPYC)."]}}